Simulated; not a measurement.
{"formula": "PdSe6Br2", "space_group": "P-1", "property": "effective masses", "method": {"name": "r²SCAN+rVV10 without spin–orbit coupling or phonons, as the bare bands' conductivity masses, averaged over each edge's carriers at 300 K", "program": "The DFT code and BoltzTraP2 26.3.1"}, "notes": ["A carrier's mass is the harmonic mean over directions.", "The distance to the next band is the least at one k-point, among the states within 0.1 eV of the edge.", "Coordinates of k are in the reciprocal axes of the conventional cell."], "caution": "Some of these results are doubtful; see the notes after them.", "values": {"electron_mass_mₑ": 0.95, "electron_masses_by_direction_mₑ": {"at 19° from [1−10]": 0.36, "at 8° from [01−1]": 3.3, "at 29° from [110]": 12}, "electron_density_of_states_mass_mₑ": 3.7, "effective_density_of_conduction_states_at_300_K_per_cm3": 1.8e+20, "conduction_bottom_at": "zone-boundary point k = (0.5, 0.5, 0.5)", "distance_to_the_next_conduction_band_eV": 0.63, "hole_mass_mₑ": 1.3, "hole_masses_by_direction_mₑ": {"at 13° from [110]": 0.87, "at 4° from [1−11]": 1.1, "at 27° from [10−1]": 4.0}, "hole_density_of_states_mass_mₑ": 1.5, "effective_density_of_valence_states_at_300_K_per_cm3": 4.8e+19, "valence_top_at": "zone-boundary point k = (0.5, 0.5, 0.5)", "distance_to_the_next_valence_band_eV": 0.35}, "structure": {"cell": {"a": 4.367, "b": 7.592, "c": 8.025, "alpha": 66.25, "beta": 87.29, "gamma": 80.66}, "sites": [["Pd", "1a", 0, 0, 0], ["Se", "2i", 0.065, 0.5177, 0.7607], ["Se", "2i", 0.156, 0.73, 0.2859], ["Se", "2i", 0.1749, 0.2142, 0.4879], ["Br", "2i", 0.4026, 0.831, 0.8674]], "relaxed_in": "r²SCAN+rVV10", "starting_structure": "a calculated one from the Materials Project"}, "ground_state": {"method": "r²SCAN+rVV10", "program": "dft", "energy_above_hull_meV_per_atom": 4, "magnetic_order": "none"}, "notes_on_the_results": {"notes": ["The gap of these bands, 0.94 eV, is well under HSE06's with spin–orbit coupling, 1.60, so their edges may be other states than the real ones, or have other shapes.", "The remaining notes are on the crystal's structure and ground state.", "In our tests on compounds of Rh, Ir, Pd, Pt or Au with oxygen or a halogen, so narrow a gap in r²SCAN+rVV10 was typically 45 to 65% narrower than HSE06's, which may itself be too wide."], "on_the_method": {"known_error": "These bands' gap is far from HSE06's, which our tests don't cover, and a light band's mass can then be off by a factor of two or more."}}, "run_times": {"this_property": ["r²SCAN+rVV10 single point with band energies, 5 runs (9 atoms, 96 k-points): from 10 s (bands at 121 k-points) to 21 s (bands at 320 k-points) on 16 vCPUs (AMD EPYC), summing to 82 s.", "BoltzTraP2, band interpolation and Boltzmann transport (9 atoms, 3 bands, 638 irreducible k-points): 11 s on 4 vCPUs (AMD EPYC).", "Together these used 23 vCPU-minutes."]}}